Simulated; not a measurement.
{"formula": "TaV2MoO6", "space_group": "R3", "property": "refractive index and optical absorption", "method": {"name": "r²SCAN+U by independent particles, moved to HSE06's gap, without excitons, local fields, phonons or spin–orbit coupling", "program": "dft", "known_error": "We have no test on magnets, and in our tests on 54 other crystals with direct gaps over 1.2 eV, it missed the refractive index measured below the gap by 3% on average."}, "notes": ["In a magnet one shift for all transitions is crude, and those within an ion's own shell, which colour many such crystals, are missing.", "Spin–orbit coupling, which is left out, may change the gap and this spectrum.", "The onsets share the error of HSE06's gap. In our tests on 44 magnetic insulators of 3d metals, HSE06 missed the measured gap, mostly an edge of absorption, by 0.7 eV on average, and was usually too wide.", "The remaining notes are on the crystal's structure and ground state.", "The gap in r²SCAN+U may be too narrow, but a U on Mo or W can also open a gap in a crystal that is really a metal.", "r²SCAN+U can choose the wrong magnetic order, or give one to a crystal that really has none."], "caution": "Some of these results are doubtful; see the notes after them.", "structure": {"cell": {"a": 5.182, "c": 14.574}, "sites": [["Ta", "3a", 0, 0, 0], ["V", "3a", 0, 0, 0.1906], ["V", "3a", 0, 0, 0.6913], ["Mo", "3a", 0, 0, 0.5022], ["O", "9b", 0.0084, 0.7016, 0.0916], ["O", "9b", 0.0193, 0.3326, 0.5979]], "relaxed_in": "r²SCAN+U (U = 1 eV on V and 2.7 eV on Mo)", "starting_structure": "a calculated one from the Alexandria database"}, "values": {"refractive_index_at_long_wavelengths": 2.49, "electronic_permittivity": 6.18, "refractive_index_at_589_nm": 2.88, "refractive_index_at_589_nm_by_polarisation": {"across c": 2.87, "along c": 2.89}, "birefringence_at_long_wavelengths": 0.057, "birefringence_at_589_nm": 0.023, "abbe_number": null, "onset_of_direct_absorption_at_1_per_μm_eV": 2.23, "onset_above_band_gap_eV": 0.03, "onset_of_direct_absorption_at_10_per_μm_eV": 2.46, "direct_absorption_at_589_nm_per_μm": 0, "efficiency_of_an_ideal_solar_cell_0.5_μm_thick_by_direct_absorption_percent": 17.7}, "ground_state": {"method": "r²SCAN+U", "program": "dft", "energy_above_hull_meV_per_atom": 69, "magnetic_order": "antiferromagnetic", "kind_of_order_is_decided_in_this_method": false}, "notes_on_the_results": {"notes": ["Every transition is moved up by 0.54 eV, which makes the least direct gap 2.22 eV, as in HSE06. That is also its band gap, to within 0.02 eV.", "The transition across r²SCAN+U's least direct gap is weak: its Kane energy 2|p|²/m is 0.05 eV, as a mean over polarisations (0.07 across c and 0.00 along c). No transition at that point up to 3.0 eV higher has a mean Kane energy of 1 eV.", "The polarisations' onsets lie close together: their spread, from where one reaches 1 per μm to where all do, is 0.05 eV.", "Up to 9 eV, the mean ε₂, smoothed, has 5 peaks, of which the lowest in energy and the most prominent are 5.8 at 3.0 eV, 5.5 at 4.3 eV, 4.7 at 6.8 eV and 6.0 at 8.6 eV.", "The mean index rises by 0.4963 from 656 to 486 nm, for an Abbe number of 3.8, which doesn't count, since the crystal absorbs at or near those wavelengths.", "Sunlight (AM1.5G) offers 10.6 mA/cm² above the band gap of 2.20 eV, of which a film 500 nm thick on a mirror, with no reflection at its front, absorbs 10.1. With only the radiative loss of a perfect absorber with that gap, a film's efficiency would be 17.7%.", "HSE06 can hold up moments and open a false gap in a compound of a 4d or 5d metal that is really a metal, as many ruthenates and molybdates are.", "The remaining notes are on the crystal's structure and ground state.", "The lowest calculated mixture of competing phases rests on the fitted energy of Mo, with which that metal's compounds are usually off by 0.1 eV for each of its atoms, and seldom by over 0.3. Alloys and other metal-rich compounds of Mo are left out in r²SCAN+U, and one of them might lower the mixture.", "The magnetic order is undecided, since the runs disagree on how the lowest states rank."]}, "run_times": {"this_property": ["HSE06 single point with band energies (20 atoms, 32 k-points, bands at 3 k-points, spin-polarised): 74 s on 16 vCPUs (AMD EPYC).", "r²SCAN+U single point with independent-particle optics, 2 runs (20 atoms, 196 k-points, spin-polarised): 58 s (1 k-point for the optics, 68 empty bands) and 24 min (93 empty bands) on 16 vCPUs (AMD EPYC).", "Together these used 7.0 vCPU-hours."]}}